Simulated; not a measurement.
{"formula": "MnMoO4", "space_group": "P2/c", "property": "the electronic and static permittivities, Born charges and optical vibrations at Γ", "method": {"name": "the dielectric response, starting from the crystal as relaxed in PBE+D3", "program": "our DFT code", "run_in": "PBE+D3", "as_run": ["Our DFT code calculated the response to a field and the vibrations at Γ by perturbation theory in PBE+D3, for the relaxed crystal, in its magnetic order."], "by_quantity": ["birefringence: PBE+D3, of the electrons alone, at long wavelengths; in size", "refractive index: PBE+D3, of the electrons alone, at long wavelengths"], "in_general": "Perturbation theory gives the electronic permittivity and, except in most magnets, the Born charges. Where it can't take the ground state's functional, another stands in. Harmonic vibrations give the ions' part. Against measurements, r²SCAN's electronic permittivity was typically 5% off (HSE06's 2%), at worst 31% high or 66% low, and the top frequency 3%. Across 120 crystals, r²SCAN's static permittivity was typically 4% off below 20, and 21% above. Our DFT code gives the electrons' response and force constants. A repeat uses VASP. Our own scripts take slopes where runs give only forces or Berry phases, impose symmetry and sum rules, find the modes, and apply Gonze and Lee's formulas.", "caveats": ["In our tests r²SCAN's ε∞ was 7% above measurement in GaAs, but 29% in Cu₂O, whose band edge has d states.", "This is the dense wolframite form. The usual form is in C2/m, and is calculated apart."]}, "notes": ["Our DFT code calculated the response to a field and the vibrations at Γ by perturbation theory in PBE+D3, for the relaxed crystal, in its magnetic order."], "caution": "Some of these results are doubtful; see the notes after them.", "values": {"electronic_permittivity": 13.98, "static_permittivity": 27.4, "refractive_index": 3.739, "birefringence": 0.943, "lowest_optical_vibration_at_Γ_in_cm⁻¹": 112, "highest_vibration_at_Γ_without_the_longitudinal_shift_in_cm⁻¹": 725, "highest_vibration_at_Γ_with_the_longitudinal_shift_in_cm⁻¹": 734}, "structure": {"cell": {"a": 4.7, "b": 5.726, "c": 4.954, "beta": 90.65}, "sites": [["Mn", "2e", 0, 0.1807, 0.25], ["Mo", "2f", 0.5, 0.6829, 0.25], ["O", "4g", 0.2414, 0.1228, 0.5955], ["O", "4g", 0.2799, 0.3925, 0.0606]], "relaxed_in": "PBE+D3", "starting_structure": "a calculated one from the Materials Project"}, "notes_on_the_results": {"notes": ["Electronic permittivity ε∞, with the ions held: 10.46 along b, and from 14.04 to 17.44 in the plane of a and c, with a mean of 13.98. Well below the gap and above the vibrations, the mean gives a refractive index of 3.739, and the birefringence is 0.943. In PBE+D3, whose gaps are usually too narrow, the least direct gap is only 0.81 eV, so the index and the figures that follow from it may be too large. In our tests r²SCAN's ε∞ was 7% above measurement in GaAs, but 29% in Cu₂O, whose band edge has d states.", "Born charges in e, as means over directions: Mn +2.63 (principal values +2.32, +2.34 and +3.23), Mo +6.75 (principal values +5.63, +6.15 and +8.47), O1 −2.03 (principal values −3.79, −1.35 and −0.94), O2 −2.66 (principal values −4.39, −2.66 and −0.94).", "Static permittivity, with the ions free and the cell held: 18.8 along b, and from 29.1 to 34.3 in the plane of a and c, with a mean of 27.4. Of the 13.5 that the ions add to the mean, 2.79 comes from the vibration at 241 cm⁻¹ (kinetic energy 72% O and 27% Mo), 2.15 from that at 506 cm⁻¹ (82% O and 18% Mo) and 1.80 from that at 264 cm⁻¹ (74% O, 15% Mo and 11% Mn). The lowest vibration that adds 0.1 or more is at 165 cm⁻¹ (60% O and 34% Mn), and adds 1.02. The polar vibrations' mean frequency, weighted by what each adds and taken over inverse squares, is 265 cm⁻¹.", "Optical vibrations at Γ, without the longitudinal shift, run from 112 to 725 cm⁻¹, and number 33. The lowest one's kinetic energy is 66% Mo, 22% Mn and 12% O, and the highest one's 90% O. With the field that a long polar wave brings, the highest frequency in any direction is 734 cm⁻¹, and that vibration's kinetic energy is 79% O and 21% Mo."], "on_the_method": {"caveats": ["In PBE+D3, whose gaps are usually too narrow, the least direct gap is only 0.81 eV, so the index and the figures that follow from it may be too large.", "D3's coefficients change steeply with this crystal's size, which may have given it a false cell, energy, modulus or magnetic order."]}}, "run_times": {"this_calculation": ["Our DFT code, PBE+D3 DFPT Γ-point phonons, permittivity and Born charges with their ground state (24 atoms, 90 k-points, 480-point k-mesh for the field's response in a reduced basis, spin-polarised): 19 min on 16 vCPUs (AMD EPYC)."]}}